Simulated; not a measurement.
{"material": "amorphous Zn₅₈Ga₂₂W₂₀ oxide", "nominal_atomic_percent": {"Ga": 8.76, "O": 60.16, "W": 7.97, "Zn": 23.11}, "how_its_cells_were_made": "The learned potential PET-MAD-S 1.6 cooled 6 melts of about 100 atoms (starting temperature 3100 to 4300 K) at 69 to 95 K/ps, with its pressure corrected to DFT's, to 45% of their starting temperature, and then to 300 K in a few ps. VASP, in r²SCAN+rVV10 without spin, then relaxed each glass's atoms and volume at 0 K. Springs kept the hot anions from pairing. So fast a quench leaves more disorder than a real glass has, and the composition may really crystallise or unmix.", "cell": "Number 4 of 6. One cell's values scatter about the glass's.", "atoms_in_the_cell": {"Ga": 8, "O": 59, "W": 8, "Zn": 23}, "structure": {"method": "A learned potential's quench, last relaxed in r²SCAN+rVV10 by our DFT code.", "cubic_cell_side_angstrom": 10.982, "positions_angstrom": {"Ga": [[0.29, 5.57, 8.16], [2.91, 2.36, 6.05], [0.59, 4.25, 5.16], [8.86, 4.36, 6.16], [8.94, 0.07, 2.36], [3.17, 10.51, 4.27], [3.07, 5.37, 6.56], [8.96, 5.41, 3.18]], "O": [[3.46, 7.12, 6.92], [5.39, 6.85, 3.72], [1.39, 10.92, 4.37], [7.19, 4.9, 3.71], [1.97, 8.93, 9.31], [10.62, 4.36, 6.86], [7.79, 4.3, 7.87], [4.88, 4.19, 9.1], [0.65, 0.67, 9.91], [9.89, 5.29, 9.37], [6.84, 9.02, 9.58], [6.35, 0.24, 4.91], [8.47, 6.19, 5.82], [9.74, 1.74, 8.27], [4.4, 7.12, 9.78], [9.64, 10.04, 9.04], [3.3, 8.72, 4.76], [2.13, 5.26, 8.28], [6.87, 6.29, 10.05], [10.0, 2.41, 10.72], [8.69, 7.77, 8.12], [0.38, 7.31, 7.51], [5.31, 1.92, 7.46], [0.56, 2.24, 1.84], [9.05, 9.52, 5.88], [5.21, 4.85, 1.02], [4.01, 3.85, 6.32], [2.65, 0.85, 0.64], [4.82, 9.93, 7.3], [7.3, 3.59, 10.55], [9.18, 7.78, 0.65], [7.73, 2.91, 5.81], [5.9, 5.59, 6.15], [8.64, 1.81, 2.66], [10.02, 10.04, 3.42], [9.34, 4.84, 1.52], [4.24, 10.22, 2.82], [1.3, 9.19, 1.17], [6.59, 8.22, 5.58], [1.76, 5.67, 5.29], [8.39, 7.21, 3.43], [0.19, 8.48, 5.09], [3.86, 0.82, 5.48], [0.97, 6.55, 10.88], [4.39, 9.77, 10.71], [9.89, 4.39, 4.39], [9.6, 10.85, 0.68], [9.87, 1.0, 5.29], [7.71, 0.91, 9.97], [1.95, 3.36, 10.55], [0.39, 6.85, 2.69], [1.51, 2.74, 4.99], [5.8, 2.27, 3.09], [3.16, 7.17, 1.78], [0.48, 10.52, 6.95], [2.33, 2.12, 7.79], [7.26, 0.17, 7.31], [5.91, 7.99, 1.23], [7.38, 10.05, 2.67]], "W": [[5.44, 8.39, 10.51], [9.39, 0.66, 10.03], [1.46, 7.44, 1.37], [10.83, 10.48, 5.21], [6.72, 6.47, 4.88], [5.55, 0.41, 6.58], [1.26, 1.87, 0.25], [6.0, 4.74, 10.41]], "Zn": [[8.0, 9.47, 7.63], [5.72, 0.4, 2.84], [7.6, 9.68, 4.62], [8.79, 8.45, 9.97], [7.47, 2.34, 4.05], [5.95, 3.76, 7.11], [2.71, 7.28, 8.77], [1.83, 7.62, 5.57], [2.98, 3.56, 8.9], [9.76, 7.63, 6.37], [9.71, 2.99, 1.65], [0.36, 9.12, 8.39], [5.81, 4.02, 2.58], [4.66, 8.36, 6.14], [9.04, 3.49, 9.27], [2.43, 10.09, 10.71], [7.73, 8.22, 1.83], [8.09, 6.07, 8.45], [9.97, 6.04, 0.18], [10.15, 8.13, 3.42], [0.66, 1.3, 7.94], [4.39, 8.27, 2.85], [8.63, 1.44, 6.74]]}}, "density": {"method": "The volume that VASP's r²SCAN+rVV10 gave after the learned potential's quench.", "known_error": "It was 4% from the measured density (root mean square) in 45 oxide glasses and dense films.", "g_per_cm3": 5.61}, "thermal_conductivity": {"method": "Calculated by the harmonic theory of Allen and Feldman, in r²SCAN+rVV10 without spin, by our plane-wave PAW DFT code. That relaxed the cell's atoms again at its volume, to 0.003 eV/Å, and found its force constants by perturbation theory, at 500 eV and Γ. They were interpolated to 4×4×4 wavevectors, with the long-ranged forces of the Born charges. A mode's diffusivity sums its couplings to the others by the heat flux, and we gave that sum's delta function a Gaussian's standard deviation of 1 meV, which is four spacings of the lower half of the modes. The modes have Bose–Einstein statistics, and the structure is frozen at every temperature. Anharmonicity, the long free paths of sound waves, any electrons' heat and a film's interfaces are left out.", "known_error": "It usually reads low, and it failed its check on films. For about 55 bulk oxide glasses at room temperature, it gave a median 0.8 of the measured value, and 0.65 to 1.1 for eight in ten. About a quarter of those were measured as diffusivities, which we multiplied by our own heat capacities. For 19 oxide and nitride films the median was 0.8 too, but that range was 0.5 to 1.6, and it predicted the changes between one laboratory's films no better than assuming none. In–Zn and In–Ga–Zn oxides read 0.45 to 0.75, and no oxide of Hf or Zr could be checked. Other temperatures are nearly unchecked, and the cold values can be much lower still, as Si₃N₄'s was at 100 K.", "at_300_k_w_per_m_k": 0.555, "along_x_y_and_z_at_300_k_w_per_m_k": [0.572, 0.608, 0.484], "by_temperature_w_per_m_k": {"100 K": 0.341, "150 K": 0.43, "200 K": 0.487, "250 K": 0.527, "300 K": 0.555, "400 K": 0.59, "500 K": 0.61, "600 K": 0.622}}, "dielectric_response": {"method": "Perturbation theory in r²SCAN+rVV10 by our DFT code, on a shifted 2×2×2 mesh, with the ions' part from the harmonic modes at Γ. One soft mode can dominate that part in a cell.", "known_error": "These weren't themselves checked against measurements. In 356 oxide cells both constants were a median 2% above those of a method in VASP, whose static constant erred by about 25% against measured oxides. That one was 1.6 to 1.8 times too high for five of nine films with much La or Zr, and only 0.4 to 0.6 of the four highest measured constants, those of Nb₂O₅, SrTa₂O₆, LaLuO₃ and a bismuth borate.", "electronic_dielectric_constant": 3.61, "static_dielectric_constant": 11.3, "mean_born_charges_e": {"Ga": 2.85, "O": -1.89, "W": 4.85, "Zn": 2.17}}, "run_times": ["r²SCAN+rVV10 relaxation, perturbation theory with a field and Allen–Feldman sums in our DFT code (98 atoms): 544 s on 16 vCPUs (AMD EPYC)."]}